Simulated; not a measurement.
{"formula": "La2Fe5Si4", "space_group": "Fmmm", "property": "plasma frequency and Fermi velocity", "method": {"name": "r²SCAN", "program": "The DFT code and BoltzTraP2 26.3.1", "known_error": "In our tests on 28 metals, its plasma frequencies missed the measured ones by 13% in the median and were mostly too high, most of all in the magnets Fe and FeSn, at 1.7 and 2.6 times the measured."}, "notes": ["BoltzTraP2 interpolated the bands from 221 irreducible k-points. The sums over the Fermi surface are at 300 K, without spin–orbit coupling. The plasma frequency is Drude's, unscreened. All electrons are taken to have one mean free path λ, which isn't calculated. Correlations that make electrons heavier are left out.", "These are the figures of the magnetic order that is given, and can change much with that order.", "The remaining notes are on the crystal's structure and ground state.", "r²SCAN puts the magnetic metals Cr, Fe and Co too low in energy beside many of their compounds, so one that has been made can seem unstable, most of all where that element is among its competing phases.", "r²SCAN can give a metal moments that are too large, or that the real one lacks, and can choose the wrong order."], "values": {"plasma_frequency_eV": 1.74, "rms_fermi_velocity_1e5_m_per_s": 2.58, "resistivity_times_mean_free_path_1e-16_ohm_m2": 45.8, "lowest_plasma_frequency_eV": 1.58, "highest_plasma_frequency_eV": 2.01, "resistivity_times_mean_free_path_along_best_axis_1e-16_ohm_m2": 33.5, "resistivity_times_mean_free_path_along_worst_axis_1e-16_ohm_m2": 58.1, "spin_polarisation_of_current_percent": 29}, "structure": {"cell": {"a": 5.598, "b": 9.743, "c": 13.489}, "sites": [["La", "8i", 0, 0, 0.3632], ["Fe", "4a", 0, 0, 0], ["Fe", "8e", 0.25, 0.25, 0], ["Fe", "8f", 0.25, 0.25, 0.25], ["Si", "16m", 0, 0.1504, 0.1325]], "relaxed_in": "r²SCAN", "starting_structure": "a guess, made by putting other elements into a known structure and scaling its cell"}, "ground_state": {"method": "r²SCAN", "program": "dft", "energy_above_hull_meV_per_atom": 127, "magnetic_order": "ferrimagnetic"}, "notes_on_the_results": {"notes": ["The plasma frequency is 2.01 eV along a, 1.59 along b and 1.58 along c, with a root mean square of 1.74.", "The resistivity times λ is 33.5 × 10⁻¹⁶ Ω m² along a, 54.4 along b and 58.1 along c, with a harmonic mean of 45.8.", "The mean plasma frequency is 1.40 eV for the majority spin and 1.03 eV for the minority spin, which add in squares. In these sums the two spins have 0.13 and 0.16 states per eV and atom, with root-mean-square velocities of 3.11 and 2.05 × 10⁵ m/s. With one relaxation time, the current's spin polarisation is 29%, in favour of the majority spin."]}, "run_times": {"this_property": ["r²SCAN single point with band energies, 3 runs (11 atoms, 500 k-points, spin-polarised): from 23 s (bands at 90 k-points) to 38 s (bands at 320 k-points) on 16 vCPUs (AMD EPYC), summing to 88 s.", "BoltzTraP2, band interpolation and Boltzmann transport, 2 runs (11 atoms): 3 s (11 bands, 90 irreducible k-points) and 3 s (12 bands, 221 irreducible k-points) on 4 vCPUs (AMD EPYC).", "Together these used 24 vCPU-minutes."]}}